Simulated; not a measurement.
{"material": "amorphous ZnSnO₃", "defect": "interstitial Li", "method": "These results are calculated by density functional theory, in the hybrid HSE06 unless a key names another functional. The film is modelled by 6 periodic cells, with no surface, which were chosen from 8 for a low energy and a wide gap. First the learned potential PET-MAD-S 1.6 quenched them from the melt at about 60 K/ps, with springs to keep hot anions from pairing. r²SCAN then aged each by keeping whichever of over 100 local disturbances lowered it, and r²SCAN+rVV10 relaxed it to zero stress. Plain r²SCAN then relaxed its atoms once more. Each site is a random hollow of a cell. The film only relaxes about the defect, and isn't melted or annealed with it, so an impurity that was there during growth may be bonded otherwise. The search can move the defect by a bond or more, and to another place at each charge. Our plane-wave PAW DFT code relaxed each charge at fixed volume and spin, first in r²SCAN (500 eV) from distorted starts and from the neighbouring charges' structures, and then in HSE06 (450 eV) from the best of those, at the k-point (¼, ¼, ¼), with Γ too for the band edges. Spin–orbit coupling and zero-point motion are left out. Charged cells have Kumagai and Oba's correction, and vertical levels that of Gake et al., both in our own code, with the film's dielectric constants from perturbation theory in r²SCAN, at Γ in one to three of its cells.", "known_error": "In our tests, mostly on vacancies, H and main-group guests in oxides and nitrides, a site's thermodynamic level in HSE06 moved by 0.05 eV in VASP at the same structures (root mean square), by 0.2 in a cell four times as large, and by 0.2 with 60% more starts, which moved a mean of six sites by 0.1. Most hardly moved, and a few by 1 eV or more. Those starts moved HSE06's vertical levels by 0.4 eV, and formation energies in both HSE06 and r²SCAN by 0.2, apart from two sites in Si₃N₄. Where we compared them, HSE06's gaps of such cells lay from about 1.5 eV under measured ones (SiO₂ and AlN) to about 1 over (Nb₂O₅), so whether a level near an edge is in a real film's gap isn't settled.", "check_against_measurements": "In HSE06, eleven vertical levels in amorphous oxides were 0.9 eV from measured absorption, photoemission and detrapping energies (root mean square), which misses our bar of 0.6, though an absorption also has the attraction that these leave out. The error in a change was 1.2 eV, against 2.1 for predicting none. HSE06's thermodynamic levels in two silicate glasses failed against redox potentials in melts: under 80% of pairs were in order, and changes were worse than predicting none. A melt compensates each charge and these cells don't, and the errors follow the defect's charge, by about 1 eV for each unit.", "definitions": "A level is the Fermi level at which two relaxed charges are equal in energy, whatever barrier lies between them. A vertical level keeps the atoms of its first charge, and has no attraction between electron and hole. Each method's edges are its own highest filled and lowest empty levels of the same cell with nothing added. They can be tail states, and they and the film's own traps can lie on the miscoordinated atoms that a fast quench leaves. U is the level at which a charge gains an electron less that at which it loses one. It is given only at sites where every carrier is on or beside the defect, and the spin on the Li changes in both steps with no bond between anions made or broken, so its mean needn't be the difference of the mean levels. A carrier counts as spread if under about half of it lies in a sphere of 15 atoms' volume. So small a cell can't hold a shallow, hydrogen-like state. A state with no unpaired electron is spin-restricted. Each method has its own state of each charge, which is the lowest that it found, except that one with a spread carrier has to be 0.7 eV lower to count, and one with a carrier trapped elsewhere 0.5 eV. Charges that weren't tried can be lower, as the film itself can trap further carriers. A bond is any contact within 0.45 Å of the covalent radii's sum that no third atom bridges at over 80°. Formation energies have the Fermi level at the method's own valence edge, and exchange atoms with bcc Li. They leave out what the glass itself gained, where undoing the defect shows a gain. If the Li held all the change, its formal valence would be the charge. An atom's spin or share is that in its Voronoi cell.", "charges_tried": ["+1", "0"], "site": "3 of 6", "place_angstrom": [10.09, 3.8, 4.67], "the_host_cells_atoms_by_number_of_bonds_in_r2scan": {"O": {"2": 1, "3": 41, "4": 21}, "Sn": {"5": 8, "6": 13}, "Zn": {"3": 1, "4": 14, "5": 4, "6": 2}}, "structure_before_relaxing_made_from_the_r2scan_host": {"lattice_angstrom": [[10.747, 0.144, -0.182], [0.147, 10.526, 0.049], [-0.184, 0.046, 11.18]], "positions_angstrom": {"O1": [6.82, 2.32, 3.03], "O2": [4.35, 3.52, 1.99], "O3": [1.56, 0.94, 6.04], "O4": [7.08, 4.97, 2.16], "O5": [7.14, 5.18, 10.19], "O6": [6.42, 7.55, 11.11], "O7": [0.71, 6.9, 3.34], "O8": [3.23, 8.12, 7.2], "O9": [0.74, 7.63, 8.94], "O10": [10.51, 2.65, 7.23], "O11": [6.97, 9.9, 4.93], "O12": [10.38, 9.88, 4.13], "O13": [8.14, 3.71, 7.45], "O14": [9.22, 7.09, 1.08], "O15": [3.57, 2.72, 4.44], "O16": [8.65, 7.45, 4.79], "O17": [3.98, 8.42, 2.37], "O18": [5.56, 3.56, 8.51], "O19": [9.0, 10.28, 1.5], "O20": [3.34, 8.8, 10.35], "O21": [5.9, 2.5, 5.88], "O22": [1.92, 6.29, 5.55], "O23": [2.6, 9.15, 4.46], "O24": [1.3, 2.21, 9.91], "O25": [6.49, 4.95, 4.73], "O26": [5.84, 9.94, 0.78], "O27": [9.66, 2.1, 3.39], "O28": [3.05, 2.8, 7.58], "O29": [10.32, 4.84, 9.75], "O30": [8.89, 2.28, 9.84], "O31": [3.14, 5.52, 3.11], "O32": [10.57, 8.87, 6.55], "O33": [1.15, 9.35, 1.92], "O34": [1.94, 5.27, 8.32], "O35": [4.54, 6.24, 0.67], "O36": [6.33, 1.92, 11.17], "O37": [4.6, 0.31, 3.54], "O38": [4.3, 4.94, 6.59], "O39": [1.01, 3.81, 4.9], "O40": [1.94, 10.29, 8.63], "O41": [1.55, 3.63, 1.38], "O42": [9.92, 10.72, 8.69], "O43": [3.38, 4.0, 10.57], "O44": [7.91, 9.71, 10.26], "O45": [10.13, 5.88, 6.5], "O46": [10.47, 9.08, 10.67], "O47": [4.6, 10.59, 6.8], "O48": [6.67, 6.29, 7.18], "O49": [10.79, 1.36, 0.62], "O50": [6.79, 7.93, 2.67], "O51": [8.1, 8.82, 7.16], "O52": [8.65, 0.95, 5.89], "O53": [4.24, 0.82, 9.42], "O54": [1.63, 6.42, 0.53], "O55": [9.17, 5.02, 3.72], "O56": [5.76, 8.98, 8.79], "O57": [9.34, 3.94, 0.85], "O58": [4.66, 6.38, 8.94], "O59": [1.47, 1.1, 3.34], "O60": [4.83, 7.46, 4.8], "O61": [6.83, 0.99, 8.24], "O62": [3.39, 1.13, 1.27], "O63": [8.62, 7.1, 9.06], "Sn64": [8.69, 1.75, 7.75], "Sn65": [4.8, 8.21, 0.55], "Sn66": [8.45, 3.46, 2.54], "Sn67": [10.47, 0.45, 2.45], "Sn68": [0.3, 7.62, 1.49], "Sn69": [7.52, 6.29, 3.62], "Sn70": [10.86, 5.73, 4.62], "Sn71": [1.47, 1.63, 7.98], "Sn72": [6.08, 0.25, 10.08], "Sn73": [10.66, 3.22, 10.93], "Sn74": [2.84, 7.24, 4.0], "Sn75": [9.73, 8.71, 8.5], "Sn76": [3.09, 5.03, 1.15], "Sn77": [2.69, 2.49, 2.64], "Sn78": [3.8, 9.54, 8.42], "Sn79": [9.28, 0.36, 10.7], "Sn80": [6.56, 6.97, 9.16], "Sn81": [8.96, 9.43, 5.39], "Sn82": [5.5, 9.03, 3.79], "Sn83": [6.33, 4.29, 6.68], "Sn84": [3.76, 4.58, 8.67], "Zn85": [6.49, 9.94, 7.06], "Zn86": [1.63, 7.0, 7.34], "Zn87": [8.45, 6.78, 6.69], "Zn88": [1.22, 9.57, 5.7], "Zn89": [3.29, 12.52, 10.73], "Zn90": [3.48, 0.83, 5.2], "Zn91": [1.49, 9.11, 10.17], "Zn92": [2.88, 10.1, 2.59], "Zn93": [0.2, 2.08, 5.11], "Zn94": [7.9, 8.67, 1.0], "Zn95": [4.91, 1.86, 7.58], "Zn96": [9.08, 5.74, -0.34], "Zn97": [4.62, 6.89, 6.7], "Zn98": [2.78, 4.05, 5.71], "Zn99": [1.08, 5.97, 9.87], "Zn100": [5.31, 3.67, 3.74], "Zn101": [6.99, 3.27, 9.94], "Zn102": [7.03, 1.41, 4.76], "Zn103": [5.46, 1.4, 1.66], "Zn104": [10.04, 4.49, 7.8], "Zn105": [6.26, 5.5, 0.57], "Li106": [10.09, 3.8, 4.67]}}, "gap_in_hse06_ev": 2.51, "gap_in_r2scan_ev": 1.28, "levels": [{"charges": "+1/0", "above_valence_edge_in_hse06_ev": null, "below_conduction_edge_in_hse06_ev": null, "notes_on_hse06": ["Here there is no value, as a carrier is spread over the cell at charge 0."]}], "states_in_hse06": [{"charge": "+1", "unpaired_electrons": 0, "lowest_of_the_charges_tried_at_fermi_levels": "throughout the gap", "formation_energy_in_r2scan_ev": -3.68, "correction_included_in_hse06_ev": 0.13, "bonds_of_the_added_Li": "O at 1.84, O at 1.96, O at 2.17, O at 2.21, Zn at 2.83 Å", "unpaired_electrons_tried_in_either_method": [0], "starts": {"HSE06": 1, "r²SCAN": 6}, "largest_force_ev_per_angstrom": 0.026, "relaxed_positions_of_atoms_that_moved_over_0.15_angstrom": {"O13": [8.05, 3.59, 7.08], "O16": [8.82, 7.35, 4.78], "O21": [5.73, 2.47, 5.78], "O22": [1.81, 6.46, 5.55], "O28": [3.07, 2.72, 7.83], "O29": [10.45, 4.89, 9.85], "O39": [0.9, 4.02, 4.95], "O45": [10.02, 5.68, 6.5], "O55": [9.09, 4.89, 3.91], "Sn70": [10.74, 5.96, 4.62], "Sn77": [2.78, 2.42, 2.5], "Zn86": [1.61, 7.16, 7.35], "Zn87": [8.46, 6.7, 6.85], "Zn90": [3.62, 0.96, 5.23], "Zn93": [0.57, 2.16, 4.81], "Zn98": [2.8, 4.44, 5.23], "Zn99": [1.19, 6.09, 9.98], "Zn103": [5.56, 1.26, 1.66], "Zn104": [10.83, 4.61, 7.9], "Li106": [9.37, 3.95, 5.85]}}, {"charge": "0", "unpaired_electrons": 1, "carriers": "some spread over the cell", "bonds_of_the_added_Li": "O at 1.85, O at 1.96, O at 2.14, O at 2.22, Zn at 2.82 Å", "atoms_with_most_spin": [{"atom": "Sn69", "spin": 0.04, "from_the_added_atom_angstrom": 3.7, "bonds": "O at 2.00, O at 2.00, O at 2.02, O at 2.05, O at 2.11 Å"}], "unpaired_electrons_tried_in_either_method": [1], "starts": {"HSE06": 2, "r²SCAN": 13}, "largest_force_ev_per_angstrom": 0.012, "relaxed_positions_of_atoms_that_moved_over_0.15_angstrom": {"O13": [8.04, 3.6, 7.08], "O16": [8.83, 7.35, 4.78], "O21": [5.73, 2.46, 5.8], "O22": [1.81, 6.46, 5.54], "O28": [3.07, 2.73, 7.82], "O29": [10.45, 4.9, 9.85], "O39": [0.89, 4.03, 4.95], "O45": [10.02, 5.69, 6.5], "O55": [9.08, 4.88, 3.93], "Sn70": [10.73, 5.97, 4.62], "Sn77": [2.78, 2.42, 2.5], "Zn86": [1.61, 7.16, 7.35], "Zn87": [8.46, 6.71, 6.85], "Zn90": [3.62, 0.96, 5.23], "Zn93": [0.56, 2.17, 4.81], "Zn98": [2.8, 4.45, 5.22], "Zn99": [1.19, 6.09, 9.98], "Zn103": [5.56, 1.26, 1.66], "Zn104": [10.83, 4.62, 7.9], "Li106": [9.37, 3.96, 5.84]}}]}